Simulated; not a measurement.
{"formula": "RbTcO4", "space_group": "I4_1/a", "property": "Bader charges", "method": {"name": "r²SCAN, with Bader's analysis of the density", "program": "our DFT code", "known_error": "In our tests on over 100 crystals, our DFT code's and VASP's mean charges of an element differed by 0.01 e in the median, and by about 0.3 e at most, in perchlorates, where our DFT code's match a calculation with all the electrons."}, "notes": ["A Bader charge is not an oxidation state: in a salt it's usually smaller, and in an alloy it also counts how the atoms share the space.", "Our own script averages the atoms' charges, and gives any maximum of the density on a bond between two like atoms of a non-metal or metalloid to those atoms.", "The remaining notes are on the crystal's structure and ground state.", "The gap in r²SCAN is typically 20 to 30% too narrow, by our tests."], "structure": {"origin_choice": 2, "cell": {"a": 5.842, "c": 13.137}, "sites": [["Rb", "4a", 0, 0.25, 0.125], ["Tc", "4b", 0, 0.25, 0.625], ["O", "16f", 0.1115, 0.0365, 0.6996]], "relaxed_in": "r²SCAN", "starting_structure": "a calculated one from the Materials Project"}, "values": {"mean_charges_e": {"Rb": 0.91, "Tc": 2.61, "O": -0.88}, "mean_basin_volumes_Å3": {"Rb": 26.1, "Tc": 10.8, "O": 18.6}}, "ground_state": {"method": "r²SCAN", "program": "our DFT code", "energy_above_hull_meV_per_atom": 0, "magnetic_order": "none"}, "notes_on_the_results": {"notes": ["The remaining notes are on the crystal's structure and ground state.", "An estimate puts this formula's other structure higher. It rests on a stored DFT result in our DFT code's r²SCAN+rVV10, shifted by a fit to the scale of our DFT code's r²SCAN. Only the shift depends on a structure that a learned potential relaxed."]}, "run_times": {"this_property": ["Our DFT code, r²SCAN single point with Bader charges (12 atoms, 200 k-points): 14 s on 4 vCPUs (Intel Xeon)."]}}